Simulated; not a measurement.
{"formula": "Zn2SnSe4", "space_group": "I-4", "property": "point defect", "of": {"defect": "Al on Sn's site"}, "method": {"name": "HSE06 supercell at one k-point, with the atoms held where r²SCAN+rVV10 left them after a search in PBEsol, and corrected for its size", "program": "VASP 6.6.1, with our DFT code for the band gap and the permittivities, and pydefect 0.10.1 for the correction", "known_error": "Only two deep acceptors' levels were checked, which were 0.06 and 0.13 eV deeper than measured; it binds localised holes less deeply than our study in r²SCAN, by up to 2 eV in the widest gaps."}, "notes": ["Charges from +1 to −1 were calculated, in a supercell of 56 atoms whose images lie 11.2 Å apart. There, at one mean-value k-point, away from Γ, VASP relaxed eight defect structures with PBEsol, and then, with r²SCAN+rVV10, the best at each charge that the defect held. A relaxation stops, often at its first step in the second functional, once it is predicted to gain under 4 meV more in the first or 8 meV in the second, and that gain is counted. One that runs out of steps may have up to 50 meV left. The size correction (after Kumagai and Oba) uses a static permittivity of 10.3 to 10.5 by axis.", "Only the nearest neighbours are listed, so longer bonds may be left out.", "The remaining notes are on the crystal's structure and ground state.", "The gap in r²SCAN+rVV10 is typically 20 to 30% too narrow, by our tests.", "With spin–orbit coupling a gap in r²SCAN+rVV10 is usually too narrow, so it needn't be nearer the real one than the gap without."], "caution": "Some of these results are doubtful; see the notes after them.", "values": {"host_band_gap_eV": 1.77, "stable_charges": [0, -1], "further_charges_may_be_stable": true, "transition_levels": [{"charges": "0/-1", "above_valence_band_eV": null, "below_conduction_band_eV": null}]}, "structure": {"cell": {"a": 5.586, "c": 11.244}, "sites": [["Zn", "2a", 0, 0, 0], ["Zn", "2c", 0, 0.5, 0.25], ["Sn", "2b", 0, 0, 0.5], ["Se", "8g", 0.2277, 0.2586, 0.8634]], "relaxed_in": "r²SCAN+rVV10", "starting_structure": "a calculated one from the Alexandria database"}, "ground_state": {"method": "r²SCAN+rVV10", "program": "our DFT code", "energy_above_hull_meV_per_atom": 27, "magnetic_order": "none"}, "notes_on_the_results": {"notes": ["VASP then ran HSE06 on two of the defect's structures and on the perfect cell, with the atoms held. Those are the states that were stable in r²SCAN or might become so, and the hybrid hasn't tested any other charge. The valence-band top is the perfect cell's highest level, moved by r²SCAN's step from its k-point to the true top, and the gap of 1.8 eV is HSE06's by our DFT code. These values leave out spin–orbit coupling, which narrows the ground state's gap by 0.11 eV.", "As the Fermi level rises through the gap, the defect's charge goes from 0 to −1. (0/−1) isn't settled: at a charge of 0, the study in r²SCAN, with self-interaction taken out, traps its hole, and the hybrid binds it less than that study does, and by under 0.6 eV if at all, on a structure from that study. It isn't known whether the defect can turn positive.", "Counting from the valence-band top, the study from r²SCAN+rVV10's energies, in the same gap, has (0/−1) at 0.33 eV. That study's energy at a charge of 0 isn't plain r²SCAN's, whose self-interaction tends to spread a carrier. The trapped hole's energy is taken from its orbital, as calculated in the same structure without that carrier.", "At a charge of −1, it has 4 Se at 2.40 Å, where Sn had 4 Se at 2.55 Å.", "With self-interaction taken out, the study in r²SCAN traps a hole 0.33 eV from the valence-band top, at a charge of 0. Methods can differ by half an eV or more on such a carrier, even on one structure.", "These further numbers aren't settled. A state at a charge of 0 isn't counted, since a carrier is bound less than in r²SCAN with its self-interaction taken out. If it is counted, then by HSE06's own states, at 0 and −1, (0/−1) lies 0.12 eV above the valence-band top.", "No starting structure put a second hole into the first one's distortion, so a state with two may lie lower than any here, which would deepen its level or add one.", "Another form of this crystal is 2 meV per atom lower, so this one may be unstable to a distortion that this supercell can't hold."]}, "run_times": {"this_property": ["Our DFT code, r²SCAN single point, 2 runs (7 atoms): 6 s (4×4×4 k-mesh) and 11 s (245 k-points) on 4 vCPUs (AMD EPYC).", "Our DFT code, r²SCAN single point with band energies, 3 runs (7 atoms): from 7 s (4×4×4 k-mesh, bands at 3 k-points) to 11 s (4×4×4 k-mesh, bands at 49 k-points) on 4 vCPUs (AMD EPYC), summing to 26 s.", "Our DFT code, HSE06 single point with band energies (7 atoms, 5×5×5 k-mesh, bands at 2 k-points): 86 s on 16 vCPUs (AMD EPYC).", "Our DFT code, r²SCAN DFPT Γ-point phonons, permittivity and Born charges with their ground state (7 atoms, 128 k-points, further k-points of its own for the field's response): 49 s on 16 vCPUs (AMD EPYC).", "pydefect, finite-size charge corrections, 11 runs: 2 to 4 s each on 4 vCPUs (AMD EPYC), summing to 25 s.", "Its runs, timed or not, include those on the perfect crystal, and the semilocal search for the defect's structures."]}}